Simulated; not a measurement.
{"material": "amorphous Al₀.₈Si₀.₂N₁.₀₇ on monolayer WSe₂", "family": "amorphous insulators on monolayer channels", "design": {"channel": "WSe2", "host": "Al", "guest": "Si", "share": 0.2, "nitrogen": 1}, "what": "one cell of amorphous Al₀.₈Si₀.₂N₁.₀₇", "formula": "Al48N64Si12", "method": "Quenched from the melt with the learned potential PET-MAD, which also gave the vibrations, and relaxed with its cell in r²SCAN (our DFT code). The gap with vibrations is from one snapshot, so its difference from the gap at rest is noisy. A gap is at Γ. It passes over one filled level for every 20 anions, and up to as many empty ones that are spread over fewer than ten atoms. Our DFT code is version 0.2.0, and VASP is version 6.6.1, in our patched build r10. PET-MAD gives forces in two ways, as the gradient of its energy and by a quicker direct prediction, which needn't agree with it. This cell was quenched with the gradient, and the glasses in the method's own check against measurements with the direct forces. The optical permittivity is from r²SCAN in VASP.", "check_against_measurements": {"summary": "This method failed its check, against 20 barriers for holes by photoemission on MoS₂ and WS₂ of one or more layers. A change of insulator was 1.31 eV off (root mean square), where 0.5 was allowed and predicting no change gives 1.28. The values were 1.0 eV off, and the worst, one each of TiO₂ and ZnO, 2.5 eV. Three changes of channel on silica were 0.95 eV off, against 0.57. Six conduction edges by internal photoemission were from 0.4 eV too low to 1.4 eV too high. These figures are from before hydrogen was tethered to the anions in the melt. The channel's gap, which the barrier for electrons subtracts, is unchecked, as are the density, the permittivity and the bonds.", "properties": {}}, "caveats": ["By our own rule, a cell is partly crystallised if its cations' strongest Bragg peak is over half a perfect crystal's. Glassy ones have 0.15 to 0.4 of it, and some lie between.", "The hybrid's gaps of these glasses can miss those of real films by about 2 eV either way. Silica's is 9.9 eV against a measured 8.9 (Afanas'ev and Stesmans, 2000)."], "quench_ps": 13.8, "partly_crystallised": false, "density_g_cm3": 3.123, "optical_permittivity_zz": 4.451, "gap_ev": {"r2scan": 2.958, "hse06": 3.706, "dielectric_dependent_pbe0": 4.242, "dielectric_dependent_pbe0_with_vibrations": 3.948}, "cations": {"Al": {"anions_around": 4.021, "median_bond_angstrom": 1.898}, "Si": {"anions_around": 4.0, "median_bond_angstrom": 1.749}}, "largest_force_left_ev_angstrom": 0.042, "structure_from_learned_potential": {"lattice_angstrom": [[11.056, 0.0, 0.0], [0.0, 11.056, 0.0], [0.0, 0.0, 11.056]], "sites_fractional": [["Al", 0.752, 0.6959, 0.346], ["Al", 0.558, 0.2484, 0.6074], ["N", 0.6423, 0.914, 0.8693], ["Al", 0.6003, 0.5528, 0.626], ["N", 0.5648, 0.4289, 0.3594], ["N", 0.767, 0.5191, 0.6441], ["N", 0.6056, 0.8376, 0.1227], ["Al", 0.7742, 0.6212, 0.7865], ["Al", 0.8149, 0.8853, 0.8691], ["N", 0.9814, 0.8904, 0.5143], ["Al", 0.105, 0.7724, 0.5205], ["N", 0.2494, 0.3303, 0.3038], ["Al", 0.8789, 0.7291, 0.1031], ["N", 0.0128, 0.3792, 0.6404], ["N", 0.147, 0.1749, 0.5003], ["N", 0.251, 0.0797, 0.2884], ["Al", 0.7174, 0.4449, 0.3078], ["Al", 0.1365, 0.5598, 0.1263], ["N", 0.408, 0.0286, 0.0533], ["Al", 0.1654, 0.9345, 0.3062], ["N", 0.2694, 0.465, 0.0748], ["N", 0.5077, 0.6546, 0.5259], ["Si", 0.2945, 0.1604, 0.5573], ["N", 0.2611, 0.7521, 0.6357], ["Al", 0.8408, 0.8474, 0.612], ["Al", 0.1306, 0.3024, 0.7407], ["N", 0.2466, 0.492, 0.5491], ["N", 0.5027, 0.5821, 0.0786], ["Al", 0.0375, 0.7888, 0.7824], ["N", 0.632, 0.3976, 0.9459], ["N", 0.3118, 0.0086, 0.5409], ["Al", 0.6587, 0.2427, 0.8757], ["Al", 0.7742, 0.4703, 0.0138], ["Si", 0.6077, 0.9947, 0.7352], ["Si", 0.1646, 0.2063, 0.345], ["Al", 0.0479, 0.0225, 0.59], ["N", 0.366, 0.8567, 0.2947], ["N", 0.8889, 0.7571, 0.2742], ["Al", 0.4838, 0.2901, 0.3295], ["Al", 0.9844, 0.6317, 0.3458], ["N", 0.009, 0.6337, 0.5177], ["N", 0.0033, 0.2561, 0.3377], ["Si", 0.7882, 0.0911, 0.5526], ["Al", 0.3859, 0.1849, 0.8148], ["N", 0.7956, 0.2662, 0.7825], ["Al", 0.3755, 0.6636, 0.0138], ["Si", 0.0896, 0.2948, 0.9776], ["Al", 0.0027, 0.2653, 0.5175], ["N", 0.151, 0.7768, 0.3587], ["Si", 0.284, 0.3296, 0.1494], ["N", 0.8705, 0.881, 0.0315], ["N", 0.5995, 0.6863, 0.2873], ["Si", 0.2338, 0.6778, 0.7836], ["Al", 0.7787, 0.0415, 0.0134], ["N", 0.7489, 0.7534, 0.508], ["Al", 0.4985, 0.4146, 0.0513], ["N", 0.6488, 0.1502, 0.0198], ["N", 0.0769, 0.5148, 0.2769], ["N", 0.5154, 0.4094, 0.6642], ["Al", 0.3111, 0.9177, 0.9346], ["Al", 0.0905, 0.529, 0.619], ["Al", 0.5327, 0.9163, 0.0044], ["N", 0.3341, 0.5804, 0.8577], ["Al", 0.3859, 0.9864, 0.3946], ["N", 0.0247, 0.6575, 0.0368], ["Al", 0.9197, 0.1184, 0.2887], ["Al", 0.7341, 0.2207, 0.1509], ["N", 0.5585, 0.9507, 0.4048], ["N", 0.5072, 0.8819, 0.6758], ["Si", 0.6168, 0.6781, 0.1241], ["N", 0.0171, 0.9857, 0.2658], ["N", 0.0665, 0.9455, 0.7308], ["N", 0.0516, 0.1917, 0.8477], ["N", 0.4041, 0.3465, 0.9005], ["N", 0.3002, 0.0302, 0.8127], ["N", 0.8074, 0.0383, 0.3956], ["N", 0.4369, 0.2941, 0.1567], ["N", 0.1432, 0.9679, 0.0315], ["N", 0.0898, 0.6196, 0.7638], ["N", 0.8269, 0.544, 0.3747], ["Al", 0.1348, 0.784, 0.0304], ["Al", 0.5217, 0.472, 0.8292], ["N", 0.8565, 0.0435, 0.8669], ["Al", 0.9824, 0.9888, 0.1001], ["Al", 0.3615, 0.3786, 0.5998], ["Al", 0.8427, 0.6009, 0.5298], ["N", 0.925, 0.141, 0.6123], ["N", 0.7531, 0.6244, 0.0785], ["N", 0.2843, 0.25, 0.6888], ["Al", 0.5858, 0.8154, 0.5338], ["Al", 0.019, 0.534, 0.9123], ["N", 0.6708, 0.1801, 0.5081], ["N", 0.1925, 0.7955, 0.8769], ["N", 0.1459, 0.4033, 0.8707], ["N", 0.7336, 0.9772, 0.6406], ["N", 0.8686, 0.1203, 0.1324], ["Si", 0.2861, 0.4442, 0.919], ["N", 0.2477, 0.7061, 0.1286], ["Si", 0.6503, 0.0795, 0.385], ["Si", 0.2794, 0.7311, 0.28], ["Al", 0.2561, 0.0748, 0.1127], ["Al", 0.2175, 0.4814, 0.3713], ["N", 0.6015, 0.1626, 0.2644], ["N", 0.4148, 0.2443, 0.4925], ["Al", 0.3399, 0.6407, 0.5307], ["N", 0.7897, 0.3735, 0.1787], ["Al", 0.9635, 0.3871, 0.2178], ["N", 0.3334, 0.6053, 0.3541], ["Al", 0.5323, 0.8443, 0.2685], ["Al", 0.8567, 0.4079, 0.7306], ["Al", 0.5096, 0.1468, 0.1147], ["Al", 0.5393, 0.7769, 0.8117], ["N", 0.6022, 0.6266, 0.7851], ["N", 0.1978, 0.2244, 0.068], ["N", 0.5504, 0.1478, 0.7555], ["N", 0.8633, 0.5066, 0.8694], ["N", 0.4297, 0.803, 0.9334], ["Al", 0.1298, 0.0345, 0.8524], ["N", 0.8652, 0.7682, 0.7629], ["Al", 0.912, 0.8963, 0.361], ["N", 0.0093, 0.3979, 0.057], ["Al", 0.5018, 0.5798, 0.3671], ["Al", 0.3354, 0.9164, 0.6748], ["Si", 0.9016, 0.1584, 0.7845]]}, "structure_after_r2scan": {"lattice_angstrom": [[10.965, 0.066, 0.065], [0.066, 11.003, -0.181], [0.065, -0.181, 11.149]], "sites_fractional": [["Al", 0.7532, 0.6907, 0.3402], ["Al", 0.5561, 0.2491, 0.612], ["N", 0.6426, 0.9153, 0.8682], ["Al", 0.5967, 0.5514, 0.6248], ["N", 0.5587, 0.4245, 0.3654], ["N", 0.7662, 0.5163, 0.6336], ["N", 0.6077, 0.8297, 0.1174], ["Al", 0.7759, 0.6247, 0.7747], ["Al", 0.8161, 0.8846, 0.8642], ["N", 0.9792, 0.893, 0.5094], ["Al", 0.1026, 0.7749, 0.5127], ["N", 0.2665, 0.3288, 0.3108], ["Al", 0.8793, 0.7248, 0.0993], ["N", 0.017, 0.3815, 0.6411], ["N", 0.1517, 0.1694, 0.5042], ["N", 0.2564, 0.0802, 0.2881], ["Al", 0.7205, 0.4166, 0.3495], ["Al", 0.1414, 0.5742, 0.1306], ["N", 0.4028, 0.0283, 0.0519], ["Al", 0.1655, 0.9388, 0.3062], ["N", 0.2619, 0.4666, 0.0798], ["N", 0.5097, 0.6541, 0.5243], ["Si", 0.2965, 0.1599, 0.5644], ["N", 0.2661, 0.7542, 0.638], ["Al", 0.8402, 0.8504, 0.605], ["Al", 0.1266, 0.3073, 0.7495], ["N", 0.2494, 0.4947, 0.545], ["N", 0.5021, 0.5801, 0.0706], ["Al", 0.0399, 0.7969, 0.7747], ["N", 0.641, 0.3969, 0.9462], ["N", 0.3193, 0.0082, 0.5426], ["Al", 0.6631, 0.24, 0.8777], ["Al", 0.7972, 0.4656, 0.9939], ["Si", 0.6096, 0.9956, 0.7354], ["Si", 0.1748, 0.2061, 0.3513], ["Al", 0.0492, 0.0247, 0.5856], ["N", 0.3718, 0.8579, 0.292], ["N", 0.8905, 0.7559, 0.2709], ["Al", 0.4651, 0.2911, 0.331], ["Al", 0.9828, 0.6283, 0.3423], ["N", 0.0107, 0.6334, 0.512], ["N", 0.0228, 0.257, 0.3428], ["Si", 0.7878, 0.0937, 0.55], ["Al", 0.3863, 0.1888, 0.8165], ["N", 0.7962, 0.27, 0.78], ["Al", 0.3783, 0.6691, 0.0108], ["Si", 0.0666, 0.2986, 0.9855], ["Al", 0.0092, 0.2632, 0.5193], ["N", 0.1544, 0.7818, 0.3569], ["Si", 0.2813, 0.3332, 0.1506], ["N", 0.8776, 0.8732, 0.0206], ["N", 0.6003, 0.683, 0.2827], ["Si", 0.2372, 0.6816, 0.7817], ["Al", 0.7775, 0.0425, 0.0085], ["N", 0.7493, 0.7519, 0.504], ["Al", 0.5035, 0.4109, 0.0484], ["N", 0.6459, 0.1524, 0.0234], ["N", 0.0804, 0.511, 0.2715], ["N", 0.5136, 0.4112, 0.6687], ["Al", 0.3109, 0.924, 0.9344], ["Al", 0.0919, 0.5308, 0.6127], ["Al", 0.5327, 0.9129, 0.0053], ["N", 0.3276, 0.5809, 0.862], ["Al", 0.3906, 0.9876, 0.3943], ["N", 0.0301, 0.6537, 0.0328], ["Al", 0.911, 0.1375, 0.2878], ["Al", 0.7255, 0.2042, 0.1668], ["N", 0.5623, 0.946, 0.4071], ["N", 0.5102, 0.882, 0.6762], ["Si", 0.6202, 0.6686, 0.1216], ["N", 0.0174, 0.9924, 0.2656], ["N", 0.0695, 0.9516, 0.7249], ["N", 0.0473, 0.1947, 0.8495], ["N", 0.4044, 0.3502, 0.9032], ["N", 0.3016, 0.0342, 0.8134], ["N", 0.8058, 0.0413, 0.3939], ["N", 0.4356, 0.297, 0.1519], ["N", 0.1403, 0.9734, 0.0288], ["N", 0.0936, 0.625, 0.7556], ["N", 0.8274, 0.5408, 0.3703], ["Al", 0.1322, 0.7892, 0.0258], ["Al", 0.5267, 0.4739, 0.8327], ["N", 0.8507, 0.0456, 0.8617], ["Al", 0.979, 0.9861, 0.1036], ["Al", 0.36, 0.3807, 0.6024], ["Al", 0.8419, 0.6033, 0.525], ["N", 0.9249, 0.1434, 0.6102], ["N", 0.76, 0.6095, 0.0822], ["N", 0.2819, 0.2554, 0.695], ["Al", 0.5871, 0.8156, 0.5309], ["Al", 0.0254, 0.552, 0.8928], ["N", 0.6688, 0.1835, 0.5092], ["N", 0.1897, 0.8017, 0.8736], ["N", 0.1345, 0.4091, 0.8861], ["N", 0.7334, 0.9813, 0.637], ["N", 0.8615, 0.1062, 0.1327], ["Si", 0.2819, 0.4464, 0.926], ["N", 0.2481, 0.714, 0.1266], ["Si", 0.6459, 0.0791, 0.3868], ["Si", 0.2842, 0.7346, 0.2781], ["Al", 0.2481, 0.0802, 0.1132], ["Al", 0.2212, 0.4835, 0.37], ["N", 0.583, 0.1514, 0.2682], ["N", 0.4133, 0.2437, 0.4993], ["Al", 0.3416, 0.6427, 0.5281], ["N", 0.8061, 0.3054, 0.2659], ["Al", 0.9582, 0.3794, 0.2314], ["N", 0.3348, 0.6079, 0.3512], ["Al", 0.5381, 0.8422, 0.2658], ["Al", 0.8576, 0.4077, 0.7214], ["Al", 0.5036, 0.1448, 0.1154], ["Al", 0.5407, 0.7797, 0.8085], ["N", 0.6036, 0.6268, 0.7837], ["N", 0.1816, 0.2333, 0.0773], ["N", 0.5515, 0.1496, 0.7581], ["N", 0.8709, 0.5155, 0.8532], ["N", 0.4282, 0.8046, 0.9291], ["Al", 0.13, 0.0383, 0.8507], ["N", 0.8675, 0.7706, 0.7512], ["Al", 0.9129, 0.902, 0.3555], ["N", 0.9507, 0.3753, 0.0596], ["Al", 0.505, 0.5795, 0.3655], ["Al", 0.3377, 0.9181, 0.6744], ["Si", 0.9001, 0.1581, 0.782]]}, "run_times": ["r²SCAN and HSE06 on the channel in our DFT code, 2 runs (3 to 12 atoms): 24 to 45 s each on 16 vCPUs (AMD EPYC, Intel Xeon).", "melt and quench of the film with PET-MAD, 16 runs (176 atoms): 1,138 to 3,242 s each on 4 vCPUs (AMD EPYC, Intel Xeon).", "relaxation of the sheet on the film with PET-MAD and D3, 16 runs (212 atoms): 374 to 795 s each on 4 vCPUs (AMD EPYC, Intel Xeon).", "r²SCAN+rVV10 relaxation of the stack in our DFT code, 16 runs (212 atoms): 62 to 147 s each on 16 vCPUs (AMD EPYC, Intel Xeon).", "melt, quench and vibrations of the glass with PET-MAD, on its energy's gradient, 6 runs (124 atoms): 4,889 to 4,981 s each on 4 vCPUs (AMD EPYC).", "r²SCAN relaxation of the glass in our DFT code, 6 runs (124 atoms): 65 to 407 s each on 16 vCPUs (AMD EPYC).", "levels of the glass in our DFT code, once with HSE06 and twice with dielectric-dependent PBE0, 6 runs (124 atoms): 93 to 355 s each on 16 vCPUs (AMD EPYC).", "r²SCAN bands of the glass on 2×2×2 k-points in our DFT code (124 atoms): 27 s on 16 vCPUs (AMD EPYC)."]}